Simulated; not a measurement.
{"formula": "Ba2Eu2Bi2O", "space_group": "I4/mmm", "property": "relaxed structure and formation energy", "method": {"name": "r²SCAN+rVV10", "program": "our DFT code"}, "notes": ["A learned potential took the relaxation's first steps, and DFT finished it. No distortion of lower symmetry was looked for, except any that an order of spins or orbitals brings, so the crystal may be unstable against one.", "The hull is built from a list of measured and predicted phases of these elements, in the same method. Most of those were relaxed by a learned potential and then loosely by DFT, which in a few left the potential's cell as it was.", "Without spin–orbit coupling, which lowers free atoms of Tl, Pb, Bi and Po, the cohesive energy is too high.", "The states at the Fermi level are averaged over about 0.1 eV.", "Our list of phases has no other structure of this formula, so none was compared.", "r²SCAN can make the volume of a compound of divalent Eu 5% too small."], "caution": "Some of these results are doubtful; see the notes after them.", "structure": {"cell": {"a": 5.031, "c": 17.991}, "sites": [["Ba", "4e", 0, 0, 0.1662], ["Eu", "4c", 0, 0.5, 0], ["Bi", "4e", 0, 0, 0.3693], ["O", "2a", 0, 0, 0]], "relaxed_in": "r²SCAN+rVV10", "before_relaxation": {"source": "a calculated one, made by putting other elements into a structure from the Materials Project or the Crystallography Open Database and relaxing it with the learned potential PET-OMat", "space_group": "I4/mmm", "cell": {"a": 5.071, "c": 18.341}, "sites": [["Ba", "4e", 0, 0, 0.168], ["Eu", "4c", 0, 0.5, 0], ["Bi", "4e", 0, 0, 0.37], ["O", "2a", 0, 0, 0]]}}, "values": {"formation_energy_eV_per_atom": -1.788, "energy_above_hull_meV_per_atom": 0, "cohesive_energy_eV_per_atom": 4.24, "band_gap_eV": 0.0, "states_at_fermi_level_per_eV_per_atom": 0.07, "unenhanced_sommerfeld_coefficient_mJ_per_K2_per_mol_of_atoms": 0.16, "density_g_per_cm3": 7.38, "volume_Å3_per_atom": 32.53, "magnetic_order": "ferromagnetic", "kind_of_order_is_decided_in_this_method": false, "net_moment_μB_per_formula_unit": 13.98, "formation_energy_with_spin_orbit_eV_per_atom": -1.775, "band_gap_with_spin_orbit_eV": 0.0, "states_at_fermi_level_with_spin_orbit_per_eV_per_atom": null, "dimensions_of_bonding": 3, "is_polar": false, "nearest_neighbours_Å": {"Eu–O": 2.52, "Ba–O": 2.99, "Eu–Bi": 3.44}, "neighbours": {"Ba": "1 O at 2.99 Å and 5 Bi (4 at 3.61 and 1 at 3.65 Å)", "Eu": "2 O at 2.52 Å (180° apart), 4 Bi at 3.44 Å and 4 Eu at 3.56 Å", "Bi": "4 Eu at 3.44 Å and 5 Ba (4 at 3.61 and 1 at 3.65 Å)", "O": "4 Eu at 2.52 Å and 2 Ba at 2.99 Å [OEu₄Ba₂ octahedron]"}, "shortest_distances_of_other_pairs_Å": {"Ba–Eu": 3.91}, "lowest_mixture_of_other_formulas": [{"formula": "Ba3Bi2", "space_group": "I-42d", "share_of_atoms": 0.476, "formation_energy_eV_per_atom": -1.177, "structure_is_by_analogy": true}, {"formula": "Eu4Bi2O", "space_group": "I4/mmm", "share_of_atoms": 0.333, "formation_energy_eV_per_atom": -1.724, "structure_is_from": "the Materials Project"}, {"formula": "EuO", "space_group": "Fm-3m", "share_of_atoms": 0.191, "formation_energy_eV_per_atom": -3.118, "structure_is_from": "the Materials Project"}], "energy_above_that_mixture_meV_per_atom": -59}, "notes_on_the_results": {"notes": ["The values with spin–orbit coupling rest on a further run, with no atom moved and the spins started along c. All the others leave it out. In our tests on six compounds, our DFT code and VASP differed by 0.01 eV per atom on average in the coupling's effect on the formation energy. The states vary steeply with energy near the Fermi level, so their average can be far from the density at that level itself.", "The formation energy is relative to bcc Ba, distorted bcc Eu (antiferromagnetic in r²SCAN+rVV10), rhombohedral Bi and O₂ molecules.", "The relaxed crystal is itself among the listed phases, one from OQMD.", "The magnetic order is undecided, since the lowest states are too close to rank with confidence.", "It has no gap, as the valence and conduction bands overlap, by at least 0.31 eV. r²SCAN puts europium's filled 4f states too high, which often closes a gap, and then makes its magnetic order unreliable. In that functional the crystal's electrons nearly fill whole bands, so the real one may well be a semiconductor.", "With spin–orbit coupling it has no gap, as the valence and conduction bands, of both spins together, overlap by at least 0.18 eV. Without it there is none, as they overlap by at least 0.19 eV. The two overlaps come from different k-points, so a change in them needn't all be the coupling's.", "r²SCAN+rVV10 can choose the wrong magnetic order in a metal."], "on_the_method": {"known_error": "On compounds with a large volume per atom in our tests, it missed measured formation enthalpies by 0.06 eV per atom and volumes by 1.7% on average. Its competing phases and elements may have used any of our builds. Put on one zero, their energies agreed within 0.13 meV per atom in nine of ten, but about one magnetic run in fifty ended in another state."}}, "run_times": {"relaxation_and_ground_state": ["Our DFT code, r²SCAN+rVV10 single point, 3 runs (7 atoms, spin-polarised): from 10 s (243 k-points, light settings) to 11 s (256 k-points, light settings) on 4 vCPUs, summing to 32 s.", "Our DFT code, r²SCAN+rVV10 single point, 11 runs (spin-polarised): from 6 s (14 atoms, 128 k-points, light settings) to 40 s (28 atoms, 108 k-points, light settings) on 16 vCPUs, summing to 3.0 min.", "Our DFT code, r²SCAN+rVV10 relaxation (7 atoms, 243 k-points, spin-polarised, 5 steps): 10 s on 16 vCPUs (Intel Xeon).", "Our DFT code, r²SCAN+rVV10 single point with band energies, 6 runs (7 atoms, 392 k-points, spin-polarised): from 7 s (bands at 6 k-points) to 18 s (bands at 1 k-point) on 16 vCPUs, summing to 76 s.", "Our DFT code, r²SCAN+rVV10 single point with density of states (7 atoms, 147 k-points, 1,176-point k-mesh for the density of states, spin-polarised): 14 s on 16 vCPUs (AMD EPYC).", "Our DFT code, r²SCAN+rVV10+SOC single point with density of states (7 atoms, 147 k-points, 1,176-point k-mesh for the density of states): 60 s on 16 vCPUs (Intel Xeon).", "Our DFT code, r²SCAN+rVV10+SOC single point with band energies (7 atoms, 147 k-points, bands at 13 k-points): 20 s on 16 vCPUs (Intel Xeon).", "Together these used 98 vCPU-minutes."]}}